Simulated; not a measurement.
{"formula": "HfAuIn", "space_group": "F-43m", "property": "Pockels effect", "method": {"name": "r²SCAN perturbation theory for χ⁽²⁾, the Raman tensors, the Born charges and the vibrations at Γ, in a clamped cell at 0 K and at low optical frequency", "program": "The DFT code, with our own scripts for combining those by Veithen, Gonze and Ghosez's formula", "known_error": "In our tests on three crystals whose gaps in r²SCAN are under 1.5 eV, CdSe's r was 0.9 times the measured one, GaAs's 1.4 times, and CuCl's had the wrong sign."}, "notes": ["r is in Voigt's notation, with x, y and z along a, b and c. Symmetry gives the entries that aren't listed, and all change sign in the inverted crystal.", "Each largest value is over all polarisations of the light and directions of the field. The field's sense, which isn't given, is the one that makes r positive, and its parts' signs follow that.", "A field E changes the refractive index n by −n³rE/2.", "A direction in square brackets is a lattice vector's.", "The values leave out spin–orbit coupling.", "The remaining notes are on the crystal's structure and ground state.", "In an intermetallic compound, boride, carbide or silicide of a transition metal, the gap in r²SCAN can be too wide as well as too narrow."], "structure": {"cell": {"a": 6.43}, "sites": [["Hf", "4a", 0, 0, 0], ["Au", "4c", 0.25, 0.25, 0.25], ["In", "4b", 0.5, 0.5, 0.5]], "relaxed_in": "r²SCAN", "starting_structure": "a calculated one from the Alexandria database"}, "values": {"largest_r_pm_per_V": 2.28, "largest_n3r_pm_per_V": 186, "largest_n3r_over_the_permittivity_along_the_field_pm_per_V": 8.5, "of_the_largest_r": {"light_polarised": "along [111]", "field": "along [111]", "electrons_part_pm_per_V": 2.77, "ions_part_pm_per_V": -0.49, "clamped_permittivity_along_the_field": 21.9, "vibrations_that_give_most": [{"frequency_cm-1": 138, "part_pm_per_V": -0.56, "kinetic_energy": "62% on Hf, 25% on In and 13% on Au"}, {"frequency_cm-1": 161, "part_pm_per_V": 0.06, "kinetic_energy": "52% on In and 46% on Au"}]}, "r_pm_per_V": {"r41": 1.97}, "electrons_parts_pm_per_V": {"r41": 2.4}, "ions_parts_pm_per_V": {"r41": -0.43}, "refractive_index": 4.34}, "ground_state": {"method": "r²SCAN", "program": "dft", "energy_above_hull_meV_per_atom": 0, "magnetic_order": "none"}, "notes_on_the_results": {"notes": ["The electrons' response keeps r²SCAN's own gap, which is about 0.6 eV on its k-mesh, though a mesh can miss the band edges. The cell is clamped, as above its acoustic resonances, so the part that a piezoelectric strain adds is left out.", "The product n³r is largest for about the same light and field as r.", "The ratio of n³r to the clamped permittivity along the field is largest for about the same light and field as r."]}, "run_times": {"this_property": ["r²SCAN DFPT Raman tensors and χ⁽²⁾ with their ground state (3 atoms, 5×5×5 k-mesh, 9×9×9 k-mesh for the density and further k-points of its own for the field's response): 57 s on 16 vCPUs (AMD EPYC).", "r²SCAN DFPT Γ-point phonons, permittivity and Born charges with their ground state (3 atoms, 7×7×7 k-mesh, further k-points of its own for the field's response): 25 s on 4 vCPUs (AMD EPYC).", "Together these used 17 vCPU-minutes."]}}